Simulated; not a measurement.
{"formula": "BiInS3", "space_group": "P2_1/m", "property": "lattice thermal conductivity", "of": {"temperature_K": 300}, "method": {"name": "the phonons' Boltzmann equation with three-phonon, four-phonon and isotope scattering, and wave-like tunnelling between branches, on forces from r²SCAN+rVV10", "program": "The DFT code, phono3py 4.13 and FourPhonon 1.3, with our own scripts for the force constants", "known_error": "In our test of r²SCAN near 300 K on 44 crystals that are bonded in three dimensions, it lay typically 13% above single crystals' measured values and 50% above polycrystals', and one in ten was off by a factor of 2."}, "notes": ["The crystal is taken as perfectly ordered, and any mixing of its elements on one kind of site, as in a solid solution, would usually lower the conductivity, and greatly if their masses differ widely.", "The conductivity is a mean over directions, for the perfect lattice as it is at 0 K, whether or not that survives to this temperature.", "The force constants were fitted to the forces in 142 randomly displaced supercells, with Born charges found by perturbation theory with r²SCAN.", "The strongest bonds set the cubic forces' share, which says little of a loosely held atom.", "The carriers' medians are weighted by the heat that each mode carries, and that of the free path needn't be the product of the other two. These medians follow whichever modes still carry the heat, so more scattering can raise them.", "The carriers' speed along a direction is only its part that way, and the figures that name no direction are of the mean.", "Branches are counted from the lowest at each wavevector.", "The phonons' mesh has 945 wavevectors, and a listed mode's share of the heat is that of all its equivalent wavevectors together. The modes nearest Γ also stand for the longer waves that the mesh misses, so their shares, and those of the lowest frequencies, depend on the mesh.", "Tunnelling between branches is in the conductivity, and is left out of the shares of the heat and of the medians.", "The grains' walls are taken to scatter every phonon. The values by axis within one grain have the bulk crystal's tunnelling.", "Wavevectors q are in the reciprocal axes of the conventional cell.", "The vibrations are calculated without spin–orbit coupling, which can shift them with such heavy atoms.", "The remaining notes are on the crystal's structure and ground state.", "Without spin–orbit coupling, the gap in r²SCAN+rVV10 of a compound of Pb, Bi or Po can be far wider than the real one, as it is in PbTe and Bi₂Te₃.", "With spin–orbit coupling a gap in r²SCAN+rVV10 is usually too narrow, so it needn't be nearer the real one than the gap without."], "caution": "Some of these results are doubtful; see the notes after them.", "values": {"conductivity_W_per_m_K": 1.8, "conductivity_by_axis_W_per_m_K": {"a": 1.3, "b": 2.4, "c": 1.6}, "principal_conductivities_W_per_m_K": [1.0, 1.8, 2.4], "isotopically_pure_conductivity_W_per_m_K": 1.8, "conductivity_in_100_nm_grains_W_per_m_K": 1.3, "conductivity_by_axis_within_one_100_nm_grain_W_per_m_K": {"a": 0.89, "b": 2.0, "c": 1.1}, "frequency_below_which_heat_is_carried_in_100_nm_grains_cm-1": {"50%": 43, "90%": 167}, "percent_of_heat_by_the_lowest_three_branches_in_100_nm_grains": 53, "lattice_thermal_diffusivity_mm2_per_s": 1.1, "isochoric_heat_capacity_MJ_per_m3_K": 1.56, "heat_carriers": {"median_free_path_nm": 25, "median_speed_km_per_s": 1.7, "median_lifetime_ps": 14, "percent_of_heat_capacity_that_carries_half_the_heat": 0.8}, "heat_carriers_along_the_best_direction": {"median_speed_km_per_s": 1.3, "median_lifetime_ps": 7.9, "percent_of_heat_capacity_that_carries_half_the_heat": 1.4}, "heat_carriers_along_the_worst_direction": {"median_speed_km_per_s": 1.1, "median_lifetime_ps": 34, "percent_of_heat_capacity_that_carries_half_the_heat": 0.17}, "frequency_below_which_heat_is_carried_cm-1": {"50%": 29, "90%": 126}, "percent_of_heat_by_frequency_cm-1": {"0 to 20": 27, "20 to 40": 35, "40 to 60": 13, "60 to 80": 6, "80 to 100": 5, "100 to 120": 3, "120 to 140": 1, "140 to 160": 2, "160 to 180": 2, "180 to 200": 2, "over 200": 4}, "percent_of_heat_by_branch": {"1": 23, "2": 21, "3": 22, "4": 8, "5": 4, "6": 2, "7 to 30": 21}, "modes_that_carry_the_most_heat": [{"branch": 3, "at": "q = (0, 0, 1/7)", "equivalent_wavevectors": 2, "frequency_cm-1": 18, "speed_km_per_s": 3.7, "lifetime_ps": 76, "percent_of_heat": 3.9}, {"branch": 3, "at": "q = (1/9, 0, 0)", "equivalent_wavevectors": 2, "frequency_cm-1": 20, "speed_km_per_s": 3.5, "lifetime_ps": 61, "percent_of_heat": 3.4}, {"branch": 2, "at": "q = (0, 1/15, 1/7)", "equivalent_wavevectors": 4, "frequency_cm-1": 17, "speed_km_per_s": 2.2, "lifetime_ps": 61, "percent_of_heat": 2.2}, {"branch": 3, "at": "q = (0, 1/15, 0)", "equivalent_wavevectors": 2, "frequency_cm-1": 24, "speed_km_per_s": 4.0, "lifetime_ps": 28, "percent_of_heat": 2.1}, {"branch": 2, "at": "q = (0, 0, 1/7)", "equivalent_wavevectors": 2, "frequency_cm-1": 11, "speed_km_per_s": 2.1, "lifetime_ps": 92, "percent_of_heat": 1.6}, {"branch": 3, "at": "q = (0, 1/15, 1/7)", "equivalent_wavevectors": 4, "frequency_cm-1": 29, "speed_km_per_s": 3.5, "lifetime_ps": 16, "percent_of_heat": 1.5}, {"branch": 1, "at": "q = (1/9, 0, 1/7)", "equivalent_wavevectors": 2, "frequency_cm-1": 15, "speed_km_per_s": 1.9, "lifetime_ps": 120, "percent_of_heat": 1.5}, {"branch": 3, "at": "q = (1/9, 1/15, 0)", "equivalent_wavevectors": 4, "frequency_cm-1": 29, "speed_km_per_s": 3.3, "lifetime_ps": 18, "percent_of_heat": 1.5}], "heat_capacity_weighted_anharmonic_linewidth_percent_of_frequency": 4.0, "cubic_forces_at_classical_thermal_displacements_percent_of_harmonic": 19, "four_phonon_percent_of_heat_carrying_phonons_scattering": 8, "tunnelling_percent_of_conductivity": 14}, "structure": {"cell": {"a": 6.535, "b": 3.887, "c": 9.791, "beta": 92.66}, "sites": [["Bi", "2e", 0.1092, 0.25, 0.3512], ["In", "2e", 0.7436, 0.25, 0.9946], ["S", "2e", 0.0713, 0.25, 0.851], ["S", "2e", 0.4269, 0.25, 0.1474], ["S", "2e", 0.748, 0.25, 0.4799]], "relaxed_in": "r²SCAN+rVV10", "starting_structure": "a calculated one from the Materials Project"}, "ground_state": {"method": "r²SCAN+rVV10", "program": "dft", "energy_above_hull_meV_per_atom": 29, "magnetic_order": "none"}, "notes_on_the_results": {"notes": ["The direction of the lowest principal value lies 36° from the normal to b and c.", "The conductivity would be 8% higher without four-phonon scattering, and 1% lower in the relaxation-time approximation.", "Our own correction for the longest sound waves, which phono3py's mesh samples poorly, gives 12% of the conductivity.", "Tunnelling isn't calculated again for the mean values without four-phonon scattering, with one isotope of each element and in grains, but is held at 0.24 W/(m K).", "By the fitted force constants, the lowest optical mode at Γ is 41 cm⁻¹, with 81% of its kinetic energy on Bi; and the lowest mode of the waves that double the cell, at q = (0, 0, 1/2), is 18 cm⁻¹, moving the atoms mostly along a, with 41% of its kinetic energy on Bi, 35% on In and 24% on S. Under 40 cm⁻¹ the fit can be off by tens of cm⁻¹, and can hide a weak instability.", "The fitted force constants give no imaginary phonon.", "Its harmonic spectrum, by frozen waves, leaves it unsettled whether any mode is imaginary.", "The remaining notes are on the crystal's structure and ground state.", "The crystal lies 29 meV per atom above another structure of this formula, one built by analogy with a form of InSbS₃, in space group Pnma."]}, "run_times": {"this_property": ["Drawing of randomly displaced supercells: 2 s on 4 vCPUs (AMD EPYC).", "r²SCAN+rVV10 single point, 146 runs: from 7 s (30 atoms, 10 k-points) to 37 s (50 atoms, 24 k-points) on 16 vCPUs (AMD EPYC), summing to 32 min.", "r²SCAN DFPT permittivity and Born charges with their ground state (10 atoms, 60 k-points, further k-points of its own for the field's response): 39 s on 16 vCPUs (AMD EPYC).", "phono3py and FourPhonon, phonon Boltzmann transport with three-phonon scattering and randomly sampled four-phonon processes, after a fit of force constants to given forces (10 atoms, 945 three-phonon q-points): 6.1 min on 16 vCPUs (Intel Xeon).", "Together these used 10 vCPU-hours."]}}